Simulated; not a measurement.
{"formula": "GeSi3", "space_group": "P-4m2", "property": "a dopant's or impurity's charge states, levels and formation energy", "of": {"defect": "Te on Ge's site"}, "series": ["Guests on Ge's site in GeSi3 (P-4m2)", "Te on Ge's site in different crystals"], "results": {"r²SCAN": {"method": {"name": "r²SCAN supercell at one k-point, searched from several starting structures in PBEsol, corrected for its size, and set against HSE06's band edges, with the energies of the states that are stable or nearly so from a larger supercell of 96 atoms at four k-points", "program": "VASP 6.6.1 for the supercells and the alignment of the band edges, and our DFT code for the host's permittivities, gap in HSE06 and competing phases, with our own scripts for the search, the relaxations and the size correction", "known_error": "As it's run here, against 16 measured levels of s and p elements on a site (12 in Si or Ge), this method was 0.09 eV off on average, or 7% of the gap (34% at worst), where guessing mid-gap is 31% off. That passed our mark. It gave no value for 2 more. For impurities of all sorts it missed our pass mark in Ge, since it lacked over a fifth of the levels and it often mistook the change from one guest to another: 29 levels were 24% of the gap off on average, and mostly too high. The tests of the method as it's run here weren't blind: the calculation, and our rules for which values count, were refined after results on those cases had been seen, though nothing was fitted to them. Formation energies were checked only for 8 interstitial 3d metals in Si, and were 0.43 eV (16%) from measured ones on average, and mostly too low.", "formation_energies": "They are VASP's, all lowered by 0.01 eV, which is our DFT code's difference from it on single points at a charge of +2, each with its own elements. That is because VASP's PAW files here are lighter."}, "values": {"host_band_gap_in_HSE06_eV": 0.92, "stable_charges": null, "transition_levels": [{"charges": "+2/+1", "above_valence_band_eV": 0.51, "below_conduction_band_eV": 0.42}, {"charges": "+1/0", "above_valence_band_eV": null, "below_conduction_band_eV": null}], "formation_energy_with_fermi_level_at_valence_band_top_eV": {"+2": 1.05, "+1": 1.55, "0": null, "-1": 3.75}, "formation_energy_with_fermi_level_in_mid_gap_eV": null, "growth_for_these_energies": {"favours_the_defect": "most", "chemical_potentials_from_elements_at_0_K_eV": {"Te": -0.21, "Ge": 0.0}, "in_equilibrium_with": ["the phases into which the crystal would decompose, in its place", "elemental Ge", "elemental Si", "solid Si₂Te₃ from our own calculations"]}, "unpaired_electrons": {"+2": 0, "+1": 1, "0": 0}}, "bader_charges": {"method": "Bader's partition of r²SCAN's density in our DFT code, on VASP's structures and spins, in units of e. They are usually much smaller than formal charges.", "doubt": "For this defect, or for many in silicon, our DFT code warned of the partition, or left some electrons in basins without a nucleus. So all these charges may be far off.", "by_the_cell's_charge": {"+2": {"guest": -0.64, "atom_that_it_replaces": -0.37, "nearest_neighbours": [{"element": "Si", "count": 4, "mean_charge": 0.03, "in_the_perfect_crystal": 0.16}]}, "+1": {"guest": -0.53, "atom_that_it_replaces": -0.37, "nearest_neighbours": [{"element": "Si", "count": 4, "mean_charge": -0.03, "in_the_perfect_crystal": 0.16}]}, "0": {"guest": -0.52, "atom_that_it_replaces": -0.37, "nearest_neighbours": [{"element": "Si", "count": 4, "mean_charge": -0.01, "in_the_perfect_crystal": 0.16}]}}}, "second_code": {"method": "Our DFT code repeated the stable states in r²SCAN as single points on VASP's structures and spins, with its own PAW files and its own energies of the elements. It then searched each for a lower electronic state, with the spin free and the atoms held. The structures, the band edges, any change in a larger supercell and any hydrogen-like estimate are taken from the first calculation, so those aren't checked.", "levels_above_valence_band": {"(+2/+1)": {"VASP_eV": 0.51, "dft_eV": 0.52, "difference_as_percent_of_the_gap": 1.7}}, "search_by_charge": {"+2": "It found no state more than 0.05 eV lower.", "+1": "It found no state more than 0.05 eV lower.", "0": "It found no state more than 0.05 eV lower."}}}, "HSE06": {"method": {"name": "HSE06 supercell at one k-point, with the atoms relaxed from where r²SCAN left them after a search in PBEsol, and corrected for its size, with r²SCAN's changes of energy in a larger supercell of 96 atoms at four k-points", "program": "Our DFT code, after the semilocal runs in VASP 6.6.1, with our own scripts for the search, the relaxations and the size correction", "known_error": "As it's run here, against 18 measured levels of s and p elements on a site (13 in Si or Ge), this method was 0.08 eV off on average, or 9% of the gap (36% at worst), and mostly too high, where guessing mid-gap is 32% off. That passed our mark. For impurities of all sorts it missed our pass mark in Ge, since it lacked over a fifth of the levels and it often mistook the change from one guest to another: 30 levels were 24% of the gap off on average, and mostly too high. The tests of the method as it's run here weren't blind: the calculation, and our rules for which values count, were refined after results on those cases had been seen, though nothing was fitted to them."}, "values": {"host_band_gap_eV": 0.91, "stable_charges": null, "transition_levels": [{"charges": "+2/+1", "above_valence_band_eV": 0.44, "below_conduction_band_eV": 0.47, "doubt": "One of its states may have a widely spread carrier, so it is less sure"}, {"charges": "+1/0", "above_valence_band_eV": null, "below_conduction_band_eV": null}]}}, "DD-RSH-CAM": {"method": {"name": "DD-RSH-CAM supercell at one k-point, with the atoms relaxed from where r²SCAN left them after a search in PBEsol, and corrected for its size, with r²SCAN's changes of energy in a larger supercell of 96 atoms at four k-points", "program": "Our DFT code, after the semilocal runs in VASP 6.6.1, with our own scripts for the search, the relaxations and the size correction", "known_error": "As it's run here, against 16 measured levels of s and p elements on a site (13 in Si or Ge), this method was 0.10 eV off on average, or 10% of the gap (42% at worst), and mostly too high, where guessing mid-gap is 31% off. That passed our mark. It gave no value for 2 more. For impurities of all sorts it missed our pass mark in Ge, since it lacked over a fifth of the levels and it often mistook the change from one guest to another: 30 levels were 23% of the gap off on average, and mostly too high. The tests of the method as it's run here weren't blind: the calculation, and our rules for which values count, were refined after results on those cases had been seen, though nothing was fitted to them."}, "values": {"host_band_gap_eV": 0.86, "stable_charges": null, "transition_levels": [{"charges": "+2/+1", "above_valence_band_eV": 0.37, "below_conduction_band_eV": 0.5, "doubt": "One of its states may have a widely spread carrier, so it is less sure"}, {"charges": "+1/0", "above_valence_band_eV": null, "below_conduction_band_eV": null}]}}}, "explaining_quantities": {"about": "These are for the first supercell, and the charges that came out stable, except those whose energy is only an estimate. Each functional relaxes from the last one's structure, and stops once it's predicted to gain under 8 meV more (16 in r²SCAN, after its first step), so distances may be a few hundredths of an Å off its own minimum, or still the last one's. One k-point can split bonds that should be equal, by as much as 6% for a soft centre in a narrow gap, and so a splitting of that size doesn't show a real distortion. A guest's move off its site may be false too. Orbitals are Kohn–Sham ones at the supercell's one k-point, which misses the band edges, and count from that functional's own valence-band top with no correction for the cell's charge, so they aren't transition levels. The nearest atoms needn't all be bonded.", "host_band_edges_on_r²SCAN's_structure_with_the_mean_potentials_aligned": {"r²SCAN": {"valence_band_top_eV": 0.0, "conduction_band_bottom_eV": 0.57}, "HSE06": {"valence_band_top_eV": -0.23, "conduction_band_bottom_eV": 0.69}}, "host_static_permittivity_in_r²SCAN_principal_values": [12.4, 12.4, 12.4], "r²SCAN": {"moments_and_shares": "within VASP's atomic spheres", "nearest_atoms_of_the_replaced_atom_Å": {"Si": [2.39, 2.39, 2.4, 2.4]}, "by_charge": {"+2": {"is_settled": false, "no_atom_moved_in_this_functional": true, "nearest_atoms_Å": {"Si": [2.61, 2.62, 2.62, 2.62]}, "guest_off_its_site_Å": 0.01, "largest_move_of_a_host_atom_Å": 0.23, "the_cell's_moment_μB": 0, "highest_filled_orbital": {"eV": -0.38, "percent_on_the_guest": 2}, "lowest_empty_orbital": {"eV": 0.73, "percent_on_the_guest": 13}}, "+1": {"is_settled": false, "no_atom_moved_in_this_functional": true, "nearest_atoms_Å": {"Si": [2.63, 2.64, 2.65, 2.67]}, "guest_off_its_site_Å": 0.07, "largest_move_of_a_host_atom_Å": 0.32, "the_cell's_moment_μB": 1, "moment_on_the_guest_μB": 0.02, "highest_filled_orbital": {"eV": 0.56, "percent_on_the_guest": 14}, "lowest_empty_orbital": {"eV": 0.8, "percent_on_the_guest": 11}}, "0": {"is_settled": false, "nearest_atoms_Å": {"Si": [2.61, 2.62, 2.62, 3.09]}, "guest_off_its_site_Å": 0.13, "largest_move_of_a_host_atom_Å": 0.82, "the_cell's_moment_μB": 0, "highest_filled_orbital": {"eV": 0.49, "percent_on_the_guest": 7}, "lowest_empty_orbital": {"eV": 1.03, "percent_on_the_guest": 10}}}}, "HSE06": {"moments_and_shares": "Hirshfeld's and Voronoi's, in our DFT code", "nearest_atoms_of_the_replaced_atom_Å": {"Si": [2.39, 2.39, 2.4, 2.4]}, "by_charge": {"+2": {"is_settled": false, "no_atom_moved_in_this_functional": true, "nearest_atoms_Å": {"Si": [2.61, 2.62, 2.62, 2.62]}, "guest_off_its_site_Å": 0.01, "largest_move_of_a_host_atom_Å": 0.23, "the_cell's_moment_μB": 0, "highest_filled_orbital": {"eV": -0.42, "percent_on_the_guest": 1}, "lowest_empty_orbital": {"eV": 1.12, "percent_on_the_guest": 5}}, "+1": {"is_settled": false, "nearest_atoms_Å": {"Si": [2.62, 2.63, 2.65, 2.67]}, "guest_off_its_site_Å": 0.06, "largest_move_of_a_host_atom_Å": 0.31, "the_cell's_moment_μB": 1, "moment_on_the_guest_μB": 0.06, "highest_filled_orbital": {"eV": 0.74, "percent_on_the_guest": 6}, "lowest_empty_orbital": {"eV": 1.17, "percent_on_the_guest": 5}}, "0": {"is_settled": false, "nearest_atoms_Å": {"Si": [2.6, 2.61, 2.61, 3.08]}, "guest_off_its_site_Å": 0.16, "largest_move_of_a_host_atom_Å": 0.84, "the_cell's_moment_μB": 0, "highest_filled_orbital": {"eV": 0.6, "percent_on_the_guest": 4}, "lowest_empty_orbital": {"eV": 1.42, "percent_on_the_guest": 6}}}}, "DD-RSH-CAM": {"moments_and_shares": "Hirshfeld's and Voronoi's, in our DFT code", "nearest_atoms_of_the_replaced_atom_Å": {"Si": [2.39, 2.39, 2.4, 2.4]}, "by_charge": {"+2": {"is_settled": false, "no_atom_moved_in_this_functional": true, "nearest_atoms_Å": {"Si": [2.61, 2.62, 2.62, 2.62]}, "guest_off_its_site_Å": 0.01, "largest_move_of_a_host_atom_Å": 0.23, "the_cell's_moment_μB": 0, "highest_filled_orbital": {"eV": -0.41, "percent_on_the_guest": 1}, "lowest_empty_orbital": {"eV": 1.06, "percent_on_the_guest": 5}}, "+1": {"is_settled": false, "no_atom_moved_in_this_functional": true, "nearest_atoms_Å": {"Si": [2.63, 2.64, 2.65, 2.67]}, "guest_off_its_site_Å": 0.07, "largest_move_of_a_host_atom_Å": 0.32, "the_cell's_moment_μB": 1, "moment_on_the_guest_μB": 0.05, "highest_filled_orbital": {"eV": 0.63, "percent_on_the_guest": 6}, "lowest_empty_orbital": {"eV": 1.1, "percent_on_the_guest": 5}}, "0": {"is_settled": false, "nearest_atoms_Å": {"Si": [2.6, 2.61, 2.61, 3.05]}, "guest_off_its_site_Å": 0.18, "the_cell's_moment_μB": 0, "highest_filled_orbital": {"eV": 0.51, "percent_on_the_guest": 4}, "lowest_empty_orbital": {"eV": 1.34, "percent_on_the_guest": 5}}}}}, "structure": {"host": {"relaxed_in": "r²SCAN", "relaxed_by": "our DFT code", "cell": {"a": 3.886, "c": 5.493}, "sites": [["Ge", "1a", 0, 0, 0], ["Si", "1c", 0.5, 0.5, 0.5], ["Si", "2g", 0, 0.5, 0.2549]], "starting_structure": "an ordered model of a disordered alloy, made by putting other elements into a structure from the Materials Project or the Crystallography Open Database and relaxing it with the learned potential PET-OMat"}, "defect_in_r²SCAN": {"supercell_vectors_Å": [[-3.886, -7.771, -5.493], [3.886, -7.771, 5.493], [-7.771, 3.886, 5.493]], "the_16_nearest_atoms_from_the_guest_by_charge_Å": {"+2, not settled": [["Si", -0.01, 2.11, 1.54], ["Si", -0.01, -2.11, 1.54], ["Si", -2.13, 0.0, -1.53], ["Si", 2.13, 0.0, -1.53], ["Si", 1.94, -1.98, -2.77], ["Ge", 0.0, -3.92, -0.02], ["Si", 1.94, 1.99, -2.77], ["Ge", 0.0, 3.92, -0.02], ["Si", -1.94, -1.98, -2.77], ["Ge", 3.92, 0.0, 0.05], ["Si", -1.95, 1.99, -2.77], ["Si", 1.99, 1.93, 2.79], ["Si", 1.99, -1.93, 2.79], ["Ge", -3.93, -0.01, 0.04], ["Si", -1.99, -1.93, 2.79], ["Si", -1.99, 1.94, 2.79]], "+1, not settled": [["Si", -2.14, 0.0, -1.53], ["Si", -0.09, 2.15, 1.53], ["Si", -0.1, -2.15, 1.55], ["Si", 2.11, 0.01, -1.63], ["Ge", 3.85, 0.01, 0.01], ["Si", 1.91, -1.94, 2.76], ["Si", 1.91, 1.95, 2.76], ["Si", 1.87, -1.99, -2.81], ["Ge", -0.07, -3.92, -0.04], ["Ge", -0.07, 3.92, -0.04], ["Si", 1.88, 2.0, -2.82], ["Si", -2.0, -1.98, -2.79], ["Si", -2.01, 1.98, -2.79], ["Si", -2.06, 1.95, 2.77], ["Ge", -3.97, -0.01, 0.01], ["Si", -2.07, -1.94, 2.77]], "0, not settled": [["Si", -0.04, -2.17, 1.45], ["Si", -2.09, -0.14, -1.57], ["Si", 2.08, -0.15, -1.6], ["Si", -0.07, 2.5, 1.82], ["Ge", -0.03, 3.86, -0.1], ["Si", 1.94, 1.86, 2.76], ["Ge", 3.88, -0.1, -0.01], ["Si", 1.92, 1.84, -2.84], ["Si", -2.06, 1.82, 2.76], ["Si", -1.99, 1.85, -2.82], ["Si", 1.93, -2.05, 2.74], ["Ge", -3.93, -0.13, -0.04], ["Si", -2.01, -2.06, 2.72], ["Ge", -0.05, -3.98, -0.06], ["Si", 1.9, -2.11, -2.84], ["Si", -1.98, -2.09, -2.83]]}}}, "notes": {"on all the methods": ["Charges from +2 to −2 were calculated, in a supercell of 48 atoms whose images lie 10.3 Å apart. There, at one mean-value k-point, away from Γ, VASP relaxed 57 defect structures with PBEsol, and then, with r²SCAN, the best at each charge that the defect held. A relaxation stops, often at its first step in the second functional, once it is predicted to gain under 4 meV more in the first or 8 meV in the second (16 after its first step), and that gain is counted. One that runs out of steps may have up to 50 meV left. The size correction (after Kumagai and Oba) uses a static permittivity of 12.4. Of the structures in PBEsol, 32 began from random distortions, at charges of +2, +1, 0 and −1, and eleven of these came to no usable end. Where PBEsol left other forms near the best there, the lowest few were relaxed in r²SCAN too. Last, six in PBEsol began from the best structure of a nearby charge. That stage found no clearly lower state that is counted.", "Only the nearest neighbours are listed, so longer bonds may be left out.", "Every value leaves out spin–orbit coupling, which in r²SCAN narrows the host's gap by 0.04 eV (7%).", "The host was relaxed with its symmetry kept. On a coarser k-mesh that both codes took, VASP's gap with the supercell's PAW files differs from our DFT code's in HSE06 by +0.010 eV (+1.1%), and in DD-RSH-CAM by +0.031 eV (+3.5%).", "DD-RSH-CAM's share of exact exchange comes from the electronic permittivity in r²SCAN, and wasn't made self-consistent. Fitted to the screening in the random-phase approximation on r²SCAN's bands, its inverse range is 1.23 Å⁻¹.", "The search can still miss a lower structure. In 91 settled defects of a random sample, twelve further random starting structures at each charge that they held lowered the least energy at some Fermi level by over 0.1 eV in 11, in r²SCAN's first supercell. The median of those falls was 0.4 eV (17% of the gap), and the largest 1.9 eV. Counting unstable charges too, 27 of 424 states fell by over 0.1 eV. This record's values include no such further random structures.", "To scale any error here, 0.1 eV is 11% of this crystal's gap in HSE06. The tests and other runs of ours that the methods' notes cite mostly used earlier builds of the programs."], "on r²SCAN": ["Aligned by the mean electrostatic potential, HSE06's valence-band top lies 0.23 eV below r²SCAN's, and its conduction-band bottom 0.12 eV above r²SCAN's, whose gap is 0.57 eV with the supercell's settings. Unless it is said below, a deep level stays put while those edges move, so its depth changes by that edge's shift.", "With r²SCAN, VASP also relaxed the states that are stable or nearly so in a larger supercell, of 96 atoms whose images lie 13.5 Å apart, and corrected them likewise. That changed their energies by −0.03 eV at +2 and −0.15 eV at +1. In that cell they and the perfect crystal were last relaxed with four k-points in place of one, which by itself changed their energies by up to 0.01 eV, except that a state with a trapped or a widely spread carrier kept one, and takes that change from a state without it. One more state was run in that cell, but at a charge of 0, a carrier that was held in the first cell didn't stay localised there by our test, which can be too strict, so its energy is less sure. The results include those changes, while the structures and the relaxation that follows a capture are the first cell's. Any other charge takes the change of the nearest one that was repeated. Counting from the valence-band top, the first cell alone gave (+2/+1) at 0.63 eV; (+1/0) at 0.80 eV. Not all of that is settled. A still larger cell might move (+2/+1) by up to as much again, either way.", "At a charge of +1 the electron has a wide orbital made of the band's own states, so that electron's energy is counted from the conduction-band bottom, and moves with it from r²SCAN to HSE06. It isn't clear whether one of its orbitals shifts with a band edge from r²SCAN to HSE06, which leaves its donor level and its acceptor level unsettled.", "At a charge of +2, it has 4 Si at 2.62 Å, where Ge had 4 Si at 2.39 Å. At a charge of +1, with one unpaired electron and 47% of the atoms' spin on three Si, it has 4 Si at 2.63 to 2.67 Å, where Ge had 4 Si at 2.39 Å. At a charge of 0, it has 4 Si at 2.61 to 3.09 Å, where Ge had 4 Si at 2.39 Å, and one Si atom has moved 0.8 Å away from the defect's site.", "These energies put the crystal 8 meV per atom above its competing phases of other formulas, which is within the functional's error, so it is taken as level with them, which narrows the chemical potentials' range or fixes them.", "The following capture's numbers are only for information, and aren't settled, since a carrier has a wide orbital, which so small a cell confines. At a charge of +1 the defect can capture a hole from the valence-band top, which frees 0.51 eV. The atoms then move, by 1.2 amu^½ Å in mass-weighted distance, and give 0.06 eV to phonons, so the emission peaks at 0.45 eV. They relax too little within the cell for the phonons' energy to be told from noise, but by a classical estimate the band is 0.13 eV wide at half its height at 300 K. As it came, that energy is 35 meV, for a Huang–Rhys factor of 1.8, which is only for information. The two states' parabolas cross 0.79 eV up, which is the classical barrier to capture without light. Any error in HSE06's gap passes into these energies.", "At a charge of 0 the larger supercell gave no usable energy for its lowest state, so that charge's energy and levels aren't settled. That charge may be the lowest in mid-gap, so the energy there isn't settled.", "These numbers aren't settled, and are only for information. The charges that came out stable are +2, +1 and 0. With the Fermi level at the valence-band top, the formation energy came out at 2.35 eV at a charge of 0. Counted from the valence-band top, the runs put the level (+1/0) at 0.80 eV. In mid-gap the formation energy came out at 1.97 eV.", "With the Fermi level at the valence-band top, the formation energy is 5.33 eV at a charge of −2. By these runs that charge is never stable, and in a larger cell the defect may not keep it.", "At a charge of −1, where it isn't stable, the last carriers may be the band's own, which only so small a cell holds near the defect.", "The chemical potentials rest on energies at 0 K in r²SCAN, by our DFT code, of the elements, the host and any competing phases, each relaxed within its symmetry and searched for lower magnetic states in small cells. Those phases were picked from lists of known and predicted crystals by earlier calculations and learned potentials' estimates, so one may have been missed. Unmeasured cells that seem to be only the host with a little of the guest weren't counted.", "The potentials depend on a compound of which our lists have no measured structure. If it isn't really so stable, the defect would usually cost less."], "on HSE06": ["Our DFT code then relaxed the perfect cell and five of the defect's structures in HSE06, on the same lattice. The perfect cell's atoms hardly moved. The valence-band top and the gap of 0.91 eV are HSE06's by our DFT code for the crystal's own cell, whose atoms were relaxed likewise, but on a k-mesh and with its symmetry kept. That narrowed the gap by 0.01 eV.", "The study in r²SCAN has these doubts. At a charge of 0 the larger supercell gave no usable energy for its lowest state, so that charge's energy and levels aren't settled. That charge may be the lowest in mid-gap, so the energy there isn't settled. The hybrid started only from its structures, so a level beside a charge of 0 isn't settled here either.", "A carrier is widely spread in the hybrid. Such an electron's level is less sure.", "At each structure's end our DFT code searched for a lower electronic state, with the net spin free. The atoms were held in that search, so it can miss a state that is lower only once they have moved. For the states that count it found none more than 0.03 eV lower.", "With r²SCAN, VASP also relaxed the states that are stable or nearly so in a larger supercell, of 96 atoms whose images lie 13.5 Å apart, and corrected them likewise. That changed their energies by −0.03 eV at +2 and −0.15 eV at +1. In that cell they and the perfect crystal were last relaxed with four k-points in place of one, which by itself changed their energies by up to 0.01 eV, except that a state with a trapped or a widely spread carrier kept one, and takes that change from a state without it. One more state was run in that cell, but at a charge of 0, a carrier that was held in the first cell didn't stay localised there by our test, which can be too strict, so its energy is less sure. HSE06 wasn't run in that cell, and its energies at those charges are given the same changes. A still larger cell might move a level by up to as much again, either way. Any other charge takes the change of the nearest one that was repeated.", "As the Fermi level rises through the gap, the defect's charge seems to go from +2 to +1, then 0. (+2/+1) lies 0.44 eV above the valence-band top and 0.47 eV below the conduction-band bottom. (+1/0) isn't settled, and came out 0.90 eV above the valence-band top and 0.01 eV below the conduction-band bottom. No negative state was found to be stable in the gap (though the crossing (0/−1) lies only 0.36 eV inside the conduction band).", "Counting from the valence-band top, the study from r²SCAN's energies, in HSE06's gap of 0.92 eV on r²SCAN's structure, has (+2/+1) at 0.51 eV; (+1/0) at 0.80 eV. Not all of that study's levels are settled.", "At a charge of +2, it has 4 Si at 2.62 Å, where Ge had 4 Si at 2.39 Å. At a charge of +1, with one unpaired electron and 34% of the atoms' spin on three Si and one Te, it has 4 Si at 2.62 to 2.67 Å, where Ge had 4 Si at 2.39 Å. At a charge of 0, it has 4 Si at 2.60 to 3.08 Å, where Ge had 4 Si at 2.39 Å, and one Si atom has moved 0.8 Å away from the defect's site.", "The defect's own relaxation in HSE06 gained 0.00 eV at +2, 0.00 eV at +1, 0.01 eV at 0, 0.01 eV at −1 and 0.01 eV at −2. At a charge of +1 a carrier has a wide orbital, which in so small a cell gains up to 0.13 eV too much by exchange with itself, so it may be bound that much less.", "The following capture's numbers are only for information, and aren't settled, since a carrier has a wide orbital, which so small a cell confines. At a charge of +2 the defect can capture an electron from the conduction-band bottom, which frees 0.47 eV. The atoms then move, by 1.2 amu^½ Å in mass-weighted distance, and give 0.05 eV to phonons, so the emission peaks at 0.42 eV. They relax too little within the cell for the phonons' energy to be told from noise, but by a classical estimate the band is 0.12 eV wide at half its height at 300 K. As it came, that energy is 35 meV, for a Huang–Rhys factor of 1.5, which is only for information. The two states' parabolas cross 0.83 eV up, which is the classical barrier to capture without light. Any error in HSE06's gap passes into these energies."], "on DD-RSH-CAM": ["Our DFT code then relaxed the perfect cell and five of the defect's structures in DD-RSH-CAM, on the same lattice. The perfect cell's atoms hardly moved. The valence-band top and the gap of 0.86 eV are DD-RSH-CAM's by our DFT code for the crystal's own cell, whose atoms were relaxed likewise, but on a k-mesh and with its symmetry kept. That narrowed the gap by 0.03 eV. DD-RSH-CAM's share of exact exchange falls from 100% at short range to 8% at long range, which is the inverse of the crystal's electronic permittivity, and is half way between at 0.4 Å.", "The study in r²SCAN has these doubts. At a charge of 0 the larger supercell gave no usable energy for its lowest state, so that charge's energy and levels aren't settled. That charge may be the lowest in mid-gap, so the energy there isn't settled. The hybrid started only from its structures, so a level beside a charge of 0 isn't settled here either.", "A carrier is widely spread in the hybrid. Such an electron's level is less sure.", "At each structure's end our DFT code searched for a lower electronic state, with the net spin free. The atoms were held in that search, so it can miss a state that is lower only once they have moved. For the states that count it found none more than 0.03 eV lower.", "With r²SCAN, VASP also relaxed the states that are stable or nearly so in a larger supercell, of 96 atoms whose images lie 13.5 Å apart, and corrected them likewise. That changed their energies by −0.03 eV at +2 and −0.15 eV at +1. In that cell they and the perfect crystal were last relaxed with four k-points in place of one, which by itself changed their energies by up to 0.01 eV, except that a state with a trapped or a widely spread carrier kept one, and takes that change from a state without it. One more state was run in that cell, but at a charge of 0, a carrier that was held in the first cell didn't stay localised there by our test, which can be too strict, so its energy is less sure. DD-RSH-CAM wasn't run in that cell, and its energies at those charges are given the same changes. A still larger cell might move a level by up to as much again, either way. Any other charge takes the change of the nearest one that was repeated.", "As the Fermi level rises through the gap, the defect's charge seems to go from +2 to +1, then 0. (+2/+1) lies 0.37 eV above the valence-band top and 0.50 eV below the conduction-band bottom. (+1/0) isn't settled, and came out 0.84 eV above the valence-band top and 0.03 eV below the conduction-band bottom. No negative state was found to be stable in the gap (though the crossing (0/−1) lies only 0.32 eV inside the conduction band).", "Counting from the valence-band top, the study from r²SCAN's energies, in HSE06's gap of 0.9 eV, has (+2/+1) at 0.51 eV; (+1/0) at 0.80 eV. That puts (+2/+1) 0.42 eV and (+1/0) 0.13 eV below HSE06's conduction-band bottom. Not all of that study's levels are settled.", "At a charge of +2, it has 4 Si at 2.62 Å, where Ge had 4 Si at 2.39 Å. At a charge of +1, with one unpaired electron and 32% of the atoms' spin on three Si and one Te, it has 4 Si at 2.63 to 2.67 Å, where Ge had 4 Si at 2.39 Å. At a charge of 0, it has 4 Si at 2.60 to 3.05 Å, where Ge had 4 Si at 2.39 Å, and one Si atom has moved 0.8 Å away from the defect's site.", "The defect's own relaxation in DD-RSH-CAM gained 0.00 eV at +2, 0.00 eV at +1, 0.01 eV at 0, 0.02 eV at −1 and 0.01 eV at −2. At a charge of +1 a carrier has a wide orbital, which in so small a cell gains up to 0.16 eV too much by exchange with itself, so it may be bound that much less.", "The following capture's numbers are only for information, and aren't settled, since a carrier has a wide orbital, which so small a cell confines. At a charge of +2 the defect can capture an electron from the conduction-band bottom, which frees 0.50 eV. The atoms then move, by 1.2 amu^½ Å in mass-weighted distance, and give 0.05 eV to phonons, so the emission peaks at 0.45 eV. They relax too little within the cell for the phonons' energy to be told from noise, but by a classical estimate the band is 0.12 eV wide at half its height at 300 K. As it came, that energy is 37 meV, for a Huang–Rhys factor of 1.5, which is only for information. The two states' parabolas cross 0.93 eV up, which is the classical barrier to capture without light. Any error in DD-RSH-CAM's gap passes into these energies."]}, "run_times": ["HSE06 single point, with a search for lower states, in our DFT code, 2 runs (48 atoms): 65 to 236 s each on 8 vCPUs (AMD EPYC, Intel Xeon).", "HSE06 relaxation, with a search for lower states, in our DFT code, 6 runs (48 atoms): 29 to 372 s each on 8 vCPUs (AMD EPYC, Intel Xeon).", "HSE06 band edges of the host in our DFT code (4 atoms): 4 s on 16 vCPUs (AMD EPYC).", "HSE06 relaxation of the host's own cell in our DFT code (4 atoms): 11 s on 8 vCPUs (Intel Xeon).", "HSE06 band edges of the host in our DFT code (4 atoms): 14 s on 8 vCPUs (Intel Xeon).", "DD-RSH-CAM single point, with a search for lower states, in our DFT code, 2 runs (48 atoms): 68 to 233 s each on 8 vCPUs (AMD EPYC, Intel Xeon).", "DD-RSH-CAM relaxation, with a search for lower states, in our DFT code, 6 runs (48 atoms): 33 to 325 s each on 8 vCPUs (AMD EPYC, Intel Xeon).", "DD-RSH-CAM band edges of the host in our DFT code (4 atoms): 4 s on 16 vCPUs (AMD EPYC).", "DD-RSH-CAM relaxation of the host's own cell in our DFT code (4 atoms): 11 s on 8 vCPUs (AMD EPYC).", "DD-RSH-CAM band edges of the host in our DFT code (4 atoms): 12 s on 8 vCPUs (Intel Xeon).", "HSE06 single point of a reference in our DFT code, 2 runs (2 to 3 atoms): 16 to 22 s each on 8 vCPUs (AMD EPYC).", "r²SCAN single point, with a search for lower states, in our DFT code, 4 runs (48 atoms): 25 to 90 s each on 8 vCPUs (AMD EPYC, Intel Xeon).", "r²SCAN single point of a reference in our DFT code, 2 runs (2 to 3 atoms): 4 to 5 s each on 8 vCPUs (AMD EPYC)."]}